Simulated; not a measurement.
{"material": "PtBi₂ on H-terminated diamond(001)", "family": "contacts to diamond", "design": {"semiconductor": "diamond", "face": "(001)", "contact": "PtBi2", "termination": "H"}, "name": "PtBi₂ on H-terminated diamond(001)", "semiconductor": "diamond", "semiconductor_face": "(001)", "contact": "PtBi2", "contact_structure": "relaxed from COD 9012345", "contact_space_group": "Pa-3", "spin": "none, so any magnetic order is left out", "terminating_element": "H", "segregated_element": null, "method": "Periodic cells of alternating semiconductor and contact, each with two interfaces and its own orientation of the contact, which takes the strain. The learned potential PET-MAD chose each cell's endings and arrangement. Our DFT code then relaxed all but the semiconductor's middle in r²SCAN (PAW, 480 eV). A barrier joins r²SCAN's Fermi level to the bulk's HSE06 band edges through the electrostatic potential in that middle, with spin–orbit coupling in the valence edge. It and the interface energy are means of the cell's two interfaces. The interface energy is against the bulk semiconductor and the strained contact, whose strain energy is the learned potential's, at the chemical potentials given, which are in the middle of any range that is left free, and against the pure element for any added atoms. That with no reservoir has each cell at the potentials that favour it least, of those that the two crystals allow. A relaxation has settled once its forces are under 0.12 eV/Å and the next step promises under 0.03 eV, or once they are under 0.35 eV/Å and two steps have gained under 0.03 eV.", "check_against_measurements": {"summary": "This method failed its comparison with measurements on such contacts. Against published hole barriers of 38 contacts on bare or terminated diamond, it was 0.62 eV off (root mean square), and 0.31 eV too high on average. The difference between two contacts or terminations was 0.66 eV off, which ties with the 0.67 eV of predicting none. Compounds and interface energies are unchecked. That comparison came before terminated faces were made to keep their order, and a rerun of most of those cases was no better. The calculated gap is 5.30 eV, against a measured 5.47 (as quoted by Baumann and Nemanich, Journal of Applied Physics 83, 2072, 1998). So these values are this method's, and aren't known to be a real contact's.", "properties": {}}, "notes": ["with one cell, the barrier is that of the arrangement found, and another search could give a different one", "every interface is clean and at 0 K; the search lets the outer 3 to 4 Å of each crystal mix, which for a reactive metal can take up most or all of the contact, as that may be only 11 Å thick", "the search is short and can miss the lowest arrangement, and the barriers have no image lowering or band bending", "the k-mesh is shifted to leave out the zone's centre, so states at a band's very edge aren't sampled; a negative barrier means that the Fermi level lies in the band, and its size is rough", "VASP supplied the band edges' small steps from the k-mesh to the true extrema, and the spin–orbit shift", "each face has one terminating atom for each of its outer atoms, and the search favoured arrangements that keep that layer on it under the contact"], "caution": "Some of these results are doubtful; see the notes after them.", "electron_barrier_eV": 4.94, "hole_barrier_eV": 0.36, "hse06_band_gap_eV": 5.3, "interface_energy_J_per_m2": 1.02, "interface_energy_with_no_reservoir_J_per_m2": 1.14, "values_are": "means over the cells", "cells_without_a_result": 0, "barrier_standard_error_eV": 0.14, "barrier_standard_error_is": "from the 0.14 eV by which such a contact's cells usually scatter", "chemical_potentials_against_the_elements_eV": {"C": 0.0, "Pt": -0.4, "Bi": -0.2}, "cells": [{"contact_face": "(100)", "contact_strains_percent": [5.2, 5.2], "area_angstrom2": 50.7, "formula": "C168H16Bi16Pt6", "electron_barrier_eV": 4.94, "hole_barrier_eV": 0.36, "interface_energy_J_per_m2": 1.02, "k_mesh": [4, 4, 1], "largest_force_eV_per_angstrom": 0.23, "relaxation_settled": true, "thickest_mixed_layer_angstrom": 0.0, "contact_atoms": 22, "contact_atoms_over_3.6_angstrom_from_the_semiconductors": 22, "structure_from_the_learned_potential": {"lattice_angstrom": [[5.035, 5.035, 0.0], [-5.035, 5.035, 0.0], [4.815, -5.152, 39.603]], "species": ["Bi", "Bi", "Bi", "Pt", "Bi", "Pt", "Bi", "Bi", "H", "H", "H", "H", "H", "H", "H", "H", "C", "C", "C", "C", "C", "C", "C", "C", "C", "C", "C", "C", "C", "C", "C", "C", "C", "C", "C", "C", "C", "C", "C", "C", "C", "C", "C", "C", "C", "C", "C", "C", "C", "C", "C", "C", "C", "C", "C", "C", "C", "C", "C", "C", "C", "C", "C", "C", "C", "C", "C", "C", "C", "C", "C", "C", "C", "C", "C", "C", "C", "C", "C", "C", "C", "C", "C", "C", "C", "C", "C", "C", "C", "C", "C", "C", "C", "C", "C", "C", "C", "C", "C", "C", "C", "C", "C", "C", "C", "C", "C", "C", "C", "C", "C", "C", "C", "C", "C", "C", "C", "C", "C", "C", "C", "C", "C", "C", "C", "C", "C", "C", "C", "C", "C", "C", "C", "C", "C", "C", "C", "C", "C", "C", "C", "C", "C", "C", "C", "C", "C", "C", "C", "C", "C", "C", "C", "C", "C", "C", "C", "C", "C", "C", "C", "C", "C", "C", "C", "C", "C", "C", "C", "C", "C", "C", "C", "C", "C", "C", "C", "C", "C", "C", "C", "C", "C", "C", "H", "H", "H", "H", "H", "H", "H", "H", "Bi", "Bi", "Bi", "Pt", "Bi", "Pt", "Bi", "Bi", "Pt", "Pt", "Bi", "Bi", "Bi", "Bi"], "cartesian_positions_angstrom": [[1.576, 7.108, -21.268], [-0.466, 4.507, -18.492], [0.513, 10.404, -15.97], [-2.899, 6.528, -14.016], [-2.459, 5.428, -11.692], [-0.397, 8.026, -14.49], [-0.235, 10.333, -12.934], [-3.383, 2.575, -12.592], [1.271, 7.574, -8.948], [1.27, 2.541, -8.936], [1.248, 5.029, -8.915], [-3.767, 5.011, -8.94], [-1.255, 5.027, -8.953], [3.795, 5.043, -8.928], [-1.256, 2.554, -8.941], [-1.247, 7.589, -8.924], [1.263, 2.978, -7.936], [1.244, 4.598, -7.91], [-3.76, 4.577, -7.938], [1.269, 7.996, -7.941], [3.791, 4.612, -7.925], [-1.257, 4.587, -7.954], [-1.248, 2.971, -7.931], [-1.248, 8.028, -7.925], [-0.024, 4.948, -7.107], [0.027, 9.983, -7.123], [2.524, 2.629, -7.124], [-2.509, 2.619, -7.122], [0.011, 2.623, -7.112], [2.52, 4.949, -7.123], [-2.505, 4.942, -7.125], [0.01, 7.654, -7.121], [0.02, 6.305, -6.301], [-2.521, 6.301, -6.324], [-0.01, 1.263, -6.307], [2.525, 6.303, -6.312], [2.51, 3.788, -6.132], [-2.512, 3.781, -6.133], [0.011, 3.784, -6.12], [0.004, 8.82, -6.136], [1.26, 1.251, -5.392], [-1.261, 6.304, -5.396], [1.277, 6.308, -5.378], [3.774, 6.293, -5.376], [-1.256, 3.777, -5.286], [3.778, 3.786, -5.299], [-3.773, 3.772, -5.293], [1.264, 3.786, -5.268], [-1.259, 7.556, -4.454], [-3.778, 5.038, -4.451], [-1.259, 2.51, -4.445], [1.259, 7.551, -4.44], [-1.258, 5.052, -4.456], [1.258, 5.062, -4.443], [1.258, 2.501, -4.452], [3.776, 5.043, -4.444], [0.0, 0.0, -3.561], [0.0, 2.518, -3.561], [-2.518, 2.518, -3.561], [-2.518, 5.036, -3.561], [2.518, 2.518, -3.561], [2.518, 5.036, -3.561], [0.0, 5.036, -3.561], [0.0, 7.553, -3.561], [0.0, 1.259, -2.67], [0.0, 3.777, -2.67], [-2.518, 3.777, -2.67], [-2.518, 6.294, -2.67], [2.518, 3.777, -2.67], [2.518, 6.294, -2.67], [0.0, 6.294, -2.67], [0.0, 8.812, -2.67], [-3.777, 3.777, -1.78], [1.259, 1.259, -1.78], [-1.259, 1.259, -1.78], [-1.259, 3.777, -1.78], [-1.259, 6.294, -1.78], [3.777, 3.777, -1.78], [1.259, 3.777, -1.78], [1.259, 6.294, -1.78], [-3.777, 5.036, -0.89], [1.259, 2.518, -0.89], [-1.259, 2.518, -0.89], [-1.259, 5.036, -0.89], [-1.259, 7.553, -0.89], [3.777, 5.036, -0.89], [1.259, 5.036, -0.89], [1.259, 7.553, -0.89], [-2.518, 2.518, 0.0], [-2.518, 5.036, 0.0], [0.0, 0.0, 0.0], [0.0, 2.518, 0.0], [0.0, 5.036, 0.0], [0.0, 7.553, 0.0], [2.518, 2.518, 0.0], [2.518, 5.036, 0.0], [-2.518, 3.777, 0.89], [-2.518, 6.294, 0.89], [0.0, 1.259, 0.89], [0.0, 3.777, 0.89], [0.0, 6.294, 0.89], [0.0, 8.812, 0.89], [2.518, 3.777, 0.89], [2.518, 6.294, 0.89], [-1.259, 1.259, 1.78], [-1.259, 3.777, 1.78], [-3.777, 3.777, 1.78], [1.259, 1.259, 1.78], [1.259, 3.777, 1.78], [1.259, 6.294, 1.78], [-1.259, 6.294, 1.78], [3.777, 3.777, 1.78], [-1.259, 2.518, 2.67], [-1.259, 5.036, 2.67], [-3.777, 5.036, 2.67], [1.259, 2.518, 2.67], [1.259, 5.036, 2.67], [1.259, 7.553, 2.67], [-1.259, 7.553, 2.67], [3.777, 5.036, 2.67], [0.0, 0.0, 3.561], [0.0, 2.518, 3.561], [-2.518, 2.518, 3.561], [-2.518, 5.036, 3.561], [2.518, 2.518, 3.561], [2.518, 5.036, 3.561], [0.0, 5.036, 3.561], [0.0, 7.553, 3.561], [2.514, 3.776, 4.439], [-2.503, 3.777, 4.444], [-2.509, 6.294, 4.44], [2.511, 6.295, 4.457], [0.011, 3.776, 4.452], [0.008, 6.295, 4.459], [0.003, 1.259, 4.457], [-0.007, 8.813, 4.459], [-3.756, 3.778, 5.326], [-1.258, 3.786, 5.338], [-3.754, 6.283, 5.332], [1.278, 3.761, 5.342], [3.766, 6.294, 5.346], [3.752, 3.768, 5.34], [1.269, 6.286, 5.366], [-1.269, 6.279, 5.34], [1.283, 2.501, 6.226], [-1.257, 2.527, 6.226], [1.274, 7.566, 6.232], [-3.763, 5.028, 6.227], [1.274, 5.013, 6.241], [3.77, 5.028, 6.229], [-1.282, 7.54, 6.223], [-1.287, 5.032, 6.246], [0.013, 2.505, 7.068], [-5.03, 5.042, 7.074], [-0.006, 5.026, 7.072], [-0.008, 7.548, 7.06], [2.529, 7.524, 7.161], [2.519, 2.538, 7.175], [2.525, 5.015, 7.175], [-2.532, 5.026, 7.188], [-0.011, 6.292, 7.912], [0.028, 8.808, 7.91], [0.015, 1.258, 7.934], [-0.002, 3.765, 7.918], [-2.518, 3.748, 8.09], [-2.53, 6.304, 8.084], [2.525, 3.774, 8.124], [2.52, 6.277, 8.101], [-1.138, 8.793, 8.898], [-1.18, 6.288, 8.896], [-1.167, 3.791, 8.908], [1.16, 3.768, 8.908], [1.175, 8.797, 8.919], [1.157, 6.27, 8.897], [1.173, 1.24, 8.926], [-1.161, 1.247, 8.909], [4.263, 5.02, 9.695], [0.791, 2.507, 9.707], [-0.831, 2.52, 9.709], [0.796, 5.021, 9.721], [-4.19, 5.016, 9.745], [-0.823, 5.046, 9.732], [0.807, 7.53, 9.711], [-0.811, 7.533, 9.72], [-1.267, 2.523, 10.71], [3.836, 5.02, 10.7], [1.232, 2.504, 10.706], [-3.757, 5.017, 10.747], [1.23, 5.012, 10.722], [-1.252, 5.044, 10.737], [1.236, 7.54, 10.716], [-1.241, 7.538, 10.723], [0.809, 1.616, 15.215], [-1.521, 3.889, 14.836], [-2.484, 9.105, 16.79], [3.46, 6.752, 16.551], [-2.335, 5.146, 17.507], [0.215, 9.258, 16.72], [0.592, 8.925, 13.995], [2.175, -1.439, 21.771], [-1.813, 6.09, 23.306], [2.467, 5.975, 20.772], [4.735, 5.911, 18.867], [7.993, 8.161, 20.132], [2.166, 3.974, 23.102], [-5.514, 0.133, 25.758]]}, "structure_relaxed_in_r2scan": {"lattice_angstrom": [[5.035, 5.035, 0.0], [-5.035, 5.035, 0.0], [5.013, -4.542, 38.726]], "species": ["Bi", "Bi", "Bi", "Pt", "Bi", "Pt", "Bi", "Bi", "H", "H", "H", "H", "H", "H", "H", "H", "C", "C", "C", "C", "C", "C", "C", "C", "C", "C", "C", "C", "C", "C", "C", "C", "C", "C", "C", "C", "C", "C", "C", "C", "C", "C", "C", "C", "C", "C", "C", "C", "C", "C", "C", "C", "C", "C", "C", "C", "C", "C", "C", "C", "C", "C", "C", "C", "C", "C", "C", "C", "C", "C", "C", "C", "C", "C", "C", "C", "C", "C", "C", "C", "C", "C", "C", "C", "C", "C", "C", "C", "C", "C", "C", "C", "C", "C", "C", "C", "C", "C", "C", "C", "C", "C", "C", "C", "C", "C", "C", "C", "C", "C", "C", "C", "C", "C", "C", "C", "C", "C", "C", "C", "C", "C", "C", "C", "C", "C", "C", "C", "C", "C", "C", "C", "C", "C", "C", "C", "C", "C", "C", "C", "C", "C", "C", "C", "C", "C", "C", "C", "C", "C", "C", "C", "C", "C", "C", "C", "C", "C", "C", "C", "C", "C", "C", "C", "C", "C", "C", "C", "C", "C", "C", "C", "C", "C", "C", "C", "C", "C", "C", "C", "C", "C", "C", "C", "H", "H", "H", "H", "H", "H", "H", "H", "Bi", "Bi", "Bi", "Pt", "Bi", "Pt", "Bi", "Bi", "Pt", "Pt", "Bi", "Bi", "Bi", "Bi"], "cartesian_positions_angstrom": [[1.248, 6.13, -20.669], [-0.854, 4.94, -18.02], [0.341, 11.221, -16.203], [-3.202, 6.762, -14.046], [-2.314, 5.073, -11.93], [0.01, 8.667, -15.082], [-0.155, 10.382, -12.871], [-2.715, 2.561, -13.73], [1.261, 7.58, -8.956], [1.26, 2.543, -8.95], [1.259, 5.011, -8.952], [-3.779, 5.006, -8.948], [-1.258, 5.02, -8.945], [3.773, 5.009, -8.946], [-1.261, 2.542, -8.952], [-1.26, 7.57, -8.951], [1.26, 2.967, -7.942], [1.259, 4.588, -7.944], [-3.778, 4.585, -7.938], [1.258, 7.999, -7.946], [3.774, 4.585, -7.938], [-1.259, 4.59, -7.939], [-1.26, 2.967, -7.943], [-1.259, 7.997, -7.943], [0.002, 4.947, -7.134], [-0.002, 9.982, -7.13], [2.518, 2.607, -7.132], [-2.519, 2.61, -7.134], [0.0, 2.61, -7.134], [2.514, 4.949, -7.132], [-2.519, 4.948, -7.131], [0.0, 7.644, -7.133], [0.002, 6.296, -6.324], [-2.518, 6.294, -6.322], [-0.001, 1.261, -6.323], [2.517, 6.297, -6.325], [2.518, 3.779, -6.146], [-2.516, 3.777, -6.144], [0.0, 3.779, -6.146], [-0.002, 8.812, -6.144], [1.259, 1.259, -5.396], [-1.258, 6.293, -5.394], [1.26, 6.294, -5.395], [3.775, 6.295, -5.394], [-1.257, 3.775, -5.292], [3.775, 3.776, -5.292], [-3.777, 3.776, -5.294], [1.258, 3.776, -5.293], [-1.258, 7.544, -4.45], [-3.777, 5.045, -4.451], [-1.26, 2.508, -4.45], [1.26, 7.543, -4.45], [-1.259, 5.043, -4.45], [1.26, 5.045, -4.451], [1.258, 2.507, -4.451], [3.776, 5.045, -4.452], [0.0, 0.0, -3.561], [0.0, 2.518, -3.561], [-2.518, 2.518, -3.561], [-2.518, 5.036, -3.561], [2.518, 2.518, -3.561], [2.518, 5.036, -3.561], [0.0, 5.036, -3.561], [0.0, 7.553, -3.561], [0.0, 1.259, -2.67], [0.0, 3.777, -2.67], [-2.518, 3.777, -2.67], [-2.518, 6.294, -2.67], [2.518, 3.777, -2.67], [2.518, 6.294, -2.67], [0.0, 6.294, -2.67], [0.0, 8.812, -2.67], [-3.777, 3.777, -1.78], [1.259, 1.259, -1.78], [-1.259, 1.259, -1.78], [-1.259, 3.777, -1.78], [-1.259, 6.294, -1.78], [3.777, 3.777, -1.78], [1.259, 3.777, -1.78], [1.259, 6.294, -1.78], [-3.777, 5.036, -0.89], [1.259, 2.518, -0.89], [-1.259, 2.518, -0.89], [-1.259, 5.036, -0.89], [-1.259, 7.553, -0.89], [3.777, 5.036, -0.89], [1.259, 5.036, -0.89], [1.259, 7.553, -0.89], [-2.518, 2.518, 0.0], [-2.518, 5.036, 0.0], [0.0, 0.0, 0.0], [0.0, 2.518, 0.0], [0.0, 5.036, 0.0], [0.0, 7.553, 0.0], [2.518, 2.518, 0.0], [2.518, 5.036, 0.0], [-2.518, 3.777, 0.89], [-2.518, 6.294, 0.89], [0.0, 1.259, 0.89], [0.0, 3.777, 0.89], [0.0, 6.294, 0.89], [0.0, 8.812, 0.89], [2.518, 3.777, 0.89], [2.518, 6.294, 0.89], [-1.259, 1.259, 1.78], [-1.259, 3.777, 1.78], [-3.777, 3.777, 1.78], [1.259, 1.259, 1.78], [1.259, 3.777, 1.78], [1.259, 6.294, 1.78], [-1.259, 6.294, 1.78], [3.777, 3.777, 1.78], [-1.259, 2.518, 2.67], [-1.259, 5.036, 2.67], [-3.777, 5.036, 2.67], [1.259, 2.518, 2.67], [1.259, 5.036, 2.67], [1.259, 7.553, 2.67], [-1.259, 7.553, 2.67], [3.777, 5.036, 2.67], [0.0, 0.0, 3.561], [0.0, 2.518, 3.561], [-2.518, 2.518, 3.561], [-2.518, 5.036, 3.561], [2.518, 2.518, 3.561], [2.518, 5.036, 3.561], [0.0, 5.036, 3.561], [0.0, 7.553, 3.561], [2.519, 3.778, 4.448], [-2.515, 3.776, 4.447], [-2.514, 6.294, 4.447], [2.52, 6.294, 4.446], [0.001, 3.778, 4.457], [0.001, 6.294, 4.451], [0.003, 1.258, 4.457], [0.004, 8.812, 4.454], [-3.76, 3.776, 5.342], [-1.271, 3.775, 5.342], [-3.759, 6.296, 5.34], [1.274, 3.774, 5.342], [3.764, 6.294, 5.34], [3.766, 3.778, 5.341], [1.273, 6.293, 5.338], [-1.269, 6.296, 5.341], [1.274, 2.516, 6.231], [-1.273, 2.516, 6.231], [1.274, 7.551, 6.232], [-3.76, 5.038, 6.229], [1.275, 5.035, 6.231], [3.762, 5.037, 6.231], [-1.272, 7.554, 6.232], [-1.273, 5.035, 6.23], [0.002, 2.521, 7.067], [-5.034, 5.034, 7.066], [0.001, 5.032, 7.067], [0.0, 7.553, 7.069], [2.519, 7.552, 7.177], [2.517, 2.516, 7.175], [2.519, 5.036, 7.175], [-2.518, 5.037, 7.176], [0.001, 6.292, 7.921], [0.001, 8.813, 7.921], [0.002, 1.259, 7.918], [0.001, 3.777, 7.922], [-2.514, 3.778, 8.104], [-2.515, 6.294, 8.104], [2.522, 3.776, 8.102], [2.521, 6.292, 8.102], [-1.165, 8.808, 8.916], [-1.168, 6.297, 8.916], [-1.165, 3.777, 8.913], [1.171, 3.775, 8.909], [1.171, 8.81, 8.911], [1.173, 6.296, 8.911], [1.171, 1.259, 8.911], [-1.165, 1.258, 8.913], [4.23, 5.034, 9.718], [0.817, 2.517, 9.722], [-0.807, 2.519, 9.72], [0.81, 5.036, 9.716], [-4.224, 5.035, 9.716], [-0.81, 5.036, 9.721], [0.81, 7.553, 9.72], [-0.81, 7.552, 9.728], [-1.237, 2.515, 10.726], [3.812, 5.033, 10.727], [1.25, 2.514, 10.725], [-3.804, 5.033, 10.726], [1.231, 5.041, 10.725], [-1.238, 5.038, 10.727], [1.238, 7.554, 10.726], [-1.243, 7.555, 10.732], [0.979, 1.111, 15.353], [-1.325, 3.323, 14.706], [-2.214, 9.015, 16.499], [3.811, 6.587, 16.952], [-1.798, 4.241, 17.623], [0.417, 9.205, 17.367], [0.617, 8.206, 14.704], [2.026, -1.834, 21.855], [-1.981, 7.461, 22.106], [1.875, 5.587, 20.693], [4.482, 5.716, 19.451], [7.036, 8.069, 19.554], [2.271, 4.708, 23.385], [-5.618, 1.475, 24.33]]}}], "notes_on_the_results": {"notes": ["at hole barriers under 0.59 eV the Fermi level is inside r²SCAN's own valence band, whose holes may hold the barrier up", "the search could add or remove atoms at the chemical potentials given, as if from a reservoir, and the interface energy includes what that gained; had the two crystals been their only source, with pure elements left over, the same cells would give 1.14 J/m², or less if those elements reacted in turn", "in cell 1 the thin contact has sheared, changed its structure or lost its order, as most atoms in its middle have left its crystal's sites, and the interface energy includes what that gained"]}, "run_times": ["structure search with the learned potential PET-MAD (206 atoms): 968 s on 16 vCPUs (Intel Xeon).", "r²SCAN relaxation in our DFT code (206 atoms): 704 s on 16 vCPUs (Intel Xeon).", "r²SCAN single point in our DFT code (206 atoms): 459 s on 16 vCPUs (Intel Xeon)."]}